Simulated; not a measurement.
{"formula": "Co5RhTe12", "space_group": "C2/m", "property": "plasma frequency and Fermi velocity", "method": {"name": "r²SCAN+rVV10", "program": "The DFT code and BoltzTraP2 26.3.1", "known_error": "In our tests on 28 metals, its plasma frequencies missed the measured ones by 13% in the median and were mostly too high, most of all in the magnets Fe and FeSn, at 1.7 and 2.6 times the measured."}, "notes": ["BoltzTraP2 interpolated the bands from 3270 irreducible k-points. The sums over the Fermi surface are at 300 K, without spin–orbit coupling. The plasma frequency is Drude's, unscreened. All electrons are taken to have one mean free path λ, which isn't calculated. Correlations that make electrons heavier are left out."], "values": {"plasma_frequency_eV": 3.53, "rms_fermi_velocity_1e5_m_per_s": 5.02, "resistivity_times_mean_free_path_1e-16_ohm_m2": 20.9, "lowest_plasma_frequency_eV": 1.73, "highest_plasma_frequency_eV": 4.15, "resistivity_times_mean_free_path_along_best_axis_1e-16_ohm_m2": 15.0, "resistivity_times_mean_free_path_along_worst_axis_1e-16_ohm_m2": 95.4}, "structure": {"cell": {"a": 6.477, "b": 11.2, "c": 11.779, "beta": 100.57}, "sites": [["Co", "2a", 0, 0, 0], ["Co", "4g", 0, 0.3321, 0], ["Co", "4h", 0, 0.1666, 0.5], ["Rh", "2d", 0, 0.5, 0.5], ["Te", "4i", 0.1149, 0, 0.3805], ["Te", "4i", 0.2951, 0, 0.8852], ["Te", "8j", 0.133, 0.3274, 0.3805], ["Te", "8j", 0.206, 0.1664, 0.1159]], "relaxed_in": "r²SCAN+rVV10", "starting_structure": "a calculated one from the Alexandria database"}, "ground_state": {"method": "r²SCAN+rVV10", "program": "dft", "energy_above_hull_meV_per_atom": 42, "magnetic_order": "none"}, "notes_on_the_results": {"notes": ["The plasma frequency is 4.15 eV along a, 4.14 along b and 1.73 normal to the ab plane, with a root mean square of 3.53. On their own k-mesh, these sums have 0.44 states per eV and atom at the Fermi level.", "The resistivity times λ is 15.0 × 10⁻¹⁶ Ω m² along a, 15.0 along b and 95.4 normal to the ab plane, with a harmonic mean of 20.9."]}, "run_times": {"this_property": ["r²SCAN+rVV10 single point with band energies, 13 runs (18 atoms, 147 k-points): from 47 s (bands at 60 k-points) to 2.8 min (bands at 320 k-points) on 16 vCPUs (Intel Xeon), summing to 26 min.", "BoltzTraP2, band interpolation and Boltzmann transport, 4 runs (18 atoms, 7 bands): from 3 s (60 irreducible k-points) to 5 s (1,057 irreducible k-points) on 4 vCPUs (AMD EPYC), summing to 15 s.", "BoltzTraP2, band interpolation and Boltzmann transport (18 atoms, 7 bands, 3,270 irreducible k-points): 26 s on 32 vCPUs (Intel Xeon).", "Together these used 7.2 vCPU-hours."]}}